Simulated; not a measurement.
{"series": "Ba on W's site in different crystals", "what_changes": "the host, in order of its band gap", "about": "These values are gathered from the members' own records, and the series may have further members that aren't given here. A pair of members is compared in the methods that have both. The methods disagree on it if two put it in opposite orders, each by more than any stated margin, and it's otherwise too close to tell if one is within that margin. Signs are counted likewise. A percentage is null where the mean size is within the margin. Agreement between methods doesn't show that they're right.", "quantities": [{"quantity": "the acceptor level, at which it turns negative, in eV above the valence-band top", "methods_and_checks": ["Each member is one guest atom in a supercell at one k-point, corrected for the cell's size, and usually by a larger cell in r²SCAN, which in narrow gaps has four. With VASP its structures were searched for in PBEsol and relaxed in r²SCAN, with rVV10 where that is named. The hybrids HSE06 and DD-RSH-CAM, in our DFT code, start mainly from those and from each other's, and r²SCAN's levels are set against HSE06's band edges, so the three aren't independent. Spin–orbit coupling is left out. Where an element has several sites, members may be on different ones. A value that isn't settled is left out, and the members' own records have further doubts. On 104 measured levels r²SCAN was 14% of the gap off on average, which passed our mark. It missed on 3d metals on a site and in Ge. On 105 measured levels HSE06 was 13% of the gap off on average, which passed our mark. It missed on 3d metals on a site, on interstitials and in Ge. On 98 measured levels DD-RSH-CAM was 16% of the gap off on average, which passed our mark. It missed on 3d metals on a site, on interstitials, in Ge, on single acceptors, on interstitial hydrogen and on 3d metals. The tests of the method as it's run here weren't blind: the calculation, and our rules for which values count, were refined after results on those cases had been seen, though nothing was fitted to them. In earlier blind tests against measurement, all three passed our mark on hydrogen and missed it on single donors, and r²SCAN passed it on 3d metals and missed it on single acceptors. A level in the gap is never negative, so the tally of signs says nothing here."], "members": [{"member": "WS2 (P6_3/mmc)", "r²SCAN+rVV10": 0.4, "HSE06": 0.24, "DD-RSH-CAM": 0.3}, {"member": "WO3 (P2_1/c)", "note": "It is (0/−2) in each method.", "r²SCAN": 1.73, "HSE06": 1.8, "DD-RSH-CAM": 2.34}], "agreement": {"margin": 0.05, "all methods": {"on_each_member's_sign": {"agree": 2, "disagree": 0}, "on_each_pair's_order": {"agree": 1, "disagree": 0}}, "DD-RSH-CAM against HSE06": {"on_each_member's_sign": {"agree": 2, "disagree": 0}, "on_each_pair's_order": {"agree": 1, "disagree": 0}, "mean_difference": 0.3, "mean_absolute_difference_as_percent_of_the_mean_size": 29.4, "mean_absolute_difference_in_changes_between_members_as_percent_of_their_mean_size": 30.8}}}, {"quantity": "formation energy from the elements at 0 K, with the Fermi level in mid-gap, in eV", "methods_and_checks": ["The guest comes from its element at 0 K, and any atom that it replaces returns to its own, so no compound limits their chemical potentials. The Fermi level is in the middle of HSE06's gap, and each method has its own lowest charge there. The elements have r²SCAN's structures and magnetic orders in each method, but for weak moments and moves worth under 0.05 eV, and any change that r²SCAN found in a larger supercell is added in each. Unless it's noted otherwise, the r²SCAN and rev-vdW-DF2 values are VASP's, shifted by our DFT code's difference from it on single points in r²SCAN. The HSE06 value comes from the same code and supercells as its levels, with no dispersion forces. The rev-vdW-DF2 value comes from single points in VASP on r²SCAN's structures and spins, at each charge within 0.5 eV of the lowest in r²SCAN. HSE06's and rev-vdW-DF2's formation energies haven't been checked against measurements."], "members": [{"member": "WS2 (P6_3/mmc)", "note": "HSE06's value rests on elemental W, and a hybrid is poorly suited to a metal with partly filled d bands.", "r²SCAN+rVV10": 5.26, "HSE06": 5.68, "rev-vdW-DF2": 4.98}, {"member": "WO3 (P2_1/c)", "note": "HSE06's value rests on elemental W, and a hybrid is poorly suited to a metal with partly filled d bands. The shift of VASP's values is 0.39 eV upwards.", "r²SCAN": 6.57, "HSE06": 6.47, "rev-vdW-DF2": 6.07}], "agreement": {"margin": 0.1, "all methods": {"on_each_member's_sign": {"agree": 2, "disagree": 0}, "on_each_pair's_order": {"agree": 1, "disagree": 0}}, "rev-vdW-DF2 against HSE06": {"on_each_member's_sign": {"agree": 2, "disagree": 0}, "on_each_pair's_order": {"agree": 1, "disagree": 0}, "mean_difference": -0.55, "mean_absolute_difference_as_percent_of_the_mean_size": 9.1, "mean_absolute_difference_in_changes_between_members_as_percent_of_their_mean_size": 38.0}}}]}